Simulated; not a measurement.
{"formula": "Zr8Fe2Pd", "space_group": "C2/m", "property": "orbital make-up of the electronic states", "method": {"name": "r²SCAN, with Löwdin's projections of the states", "program": "our DFT code", "known_error": "In our tests on 61 crystals, our DFT code and VASP agreed within 0.05 eV on a centre and 1 point on a share nine times in ten, but another choice of orbitals often changes a share by 10 to 60% of itself, and typically moves a centre by 0.1 eV, or by 0.3 for an early metal's d and 0.7 for a metal's p."}, "notes": ["Our DFT code projects the states on free atoms' orbitals, made orthogonal by Löwdin's method, and our own script averages over energy, so counts and shares are approximate.", "A shell's centre is the mean energy of the middle 80% of its filled states, over all its element's atoms, and its marks are the means around their 10% and 90% points. Its count includes its share of the bonds, so a formally empty shell has one too.", "Energies are from the Fermi level, and states are counted down to −12 eV, or −17 for Zr 4d. A shell may have gaps between its marks, so its centre is a mean and needn't be a level. Weight in a distant band can pull a mark far out, and the centre too.", "Densities of states are of both spins, and are converged to about 5%, except beside narrow peaks and in dips. Those at the Fermi level are averaged over about 0.1 eV, so beside a steep edge they take in its tail.", "The rest of the states lies in shells that aren't named, such as most elements' outer s, or in no orbital, as between the atoms. Most metals' empty p shells aren't projected on, so their neighbours' counts and shares take in part of that weight.", "The remaining notes are on the crystal's structure and ground state.", "r²SCAN puts the magnetic metals Cr, Fe and Co too low in energy beside many of their compounds, so one that has been made can seem unstable, most of all where that element is among its competing phases.", "r²SCAN can give a metal moments that are too large, or that the real one lacks, and can choose the wrong order."], "structure": {"cell": {"a": 16.74, "b": 4.655, "c": 6.065, "beta": 110.62}, "sites": [["Zr", "4i", 0.0953, 0, 0.4862], ["Zr", "4i", 0.1798, 0, 0.0167], ["Zr", "4i", 0.2995, 0, 0.6539], ["Zr", "4i", 0.4691, 0, 0.2286], ["Fe", "4i", 0.3348, 0, 0.2607], ["Pd", "2a", 0, 0, 0]], "relaxed_in": "r²SCAN", "starting_structure": "a calculated one from the Alexandria database"}, "values": {"filled_shells": {"Zr 4d": {"electrons_per_atom": 3.1, "centre_eV": -1.78, "lower_mark_eV": -3.5, "upper_mark_eV": -0.4}, "Fe 3d": {"electrons_per_atom": 6.9, "centre_eV": -1.86, "lower_mark_eV": -2.8, "upper_mark_eV": -0.8}, "Pd 4d": {"electrons_per_atom": 9.2, "centre_eV": -3.98, "lower_mark_eV": -4.3, "upper_mark_eV": -2.6}}, "states_at_the_fermi_level_per_eV_per_atom": 0.81, "mean_states_per_eV_per_atom_in_ranges_from_the_fermi_level": {"−1.5 to 0 eV": 1.08, "−0.3 to 0 eV": 0.83, "0 to 0.3 eV": 0.94, "0 to 1.5 eV": 1.1}, "shares_at_the_fermi_level_percent": {"Zr 4d": 69, "Fe 3d": 12, "Pd 4d": 3, "the rest": 16}, "states_at_the_fermi_level_per_eV_per_atom_of_its_element": {"Zr 4d": 0.77, "Fe 3d": 0.52, "Pd 4d": 0.27}}, "ground_state": {"method": "r²SCAN", "program": "our DFT code", "energy_above_hull_meV_per_atom": 124, "magnetic_order": "antiferromagnetic"}, "notes_on_the_results": {"notes": ["Within 1.5 eV of the Fermi level the density of states, per eV and atom and averaged over about 0.1 eV, is highest (1.41) at +1.25 eV. Within 1.5 eV of the Fermi level it is lowest (0.77) at −0.05 eV."]}, "run_times": {"this_property": ["Our DFT code, r²SCAN single point with density of states (22 atoms, 144 k-points, 770-point k-mesh for the density of states, spin-polarised): 19 min on 16 vCPUs (AMD EPYC)."]}}